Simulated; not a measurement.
{"formula": "(H3O)CdCl3", "space_group": "Pnma", "property": "band gap under pressure", "method": {"name": "r²SCAN+rVV10, from cells of slightly less and more volume with the shape and atoms relaxed, at 0 K", "program": "dft", "known_error": "In our tests of r²SCAN on nine mostly stiff crystals without moments, the gap's dE/d ln V was on average 1.0 eV from the measured one and its dE/dP 7 meV per GPa, though a soft crystal's error per GPa can be many times that."}, "notes": ["Its molecules, chains or layers are only weakly bound to one another, so the modulus, and any slope per GPa, is rough.", "The remaining notes are on the crystal's structure and ground state.", "The gap in r²SCAN+rVV10 is typically 20 to 30% too narrow, by our tests."], "caution": "Some of these results are doubtful; see the notes after them.", "structure": {"cell": {"a": 8.803, "b": 4.044, "c": 14.829}, "sites": [["Cd", "4c", 0.2025, 0.25, 0.026], ["O", "4c", 0.4505, 0.25, 0.799], ["H", "4c", 0.4374, 0.25, 0.7321], ["H", "8d", 0.0197, 0.0546, 0.6883], ["Cl", "4c", -0.0153, 0.25, 0.9031], ["Cl", "4c", 0.1566, 0.25, 0.4635], ["Cl", "4c", 0.3108, 0.25, 0.1891]], "relaxed_in": "r²SCAN+rVV10", "starting_structure": "a calculated one from the Materials Project"}, "values": {"gap_slope_with_pressure_meV_per_GPa": -6.3, "gap_slope_with_log_volume_eV": 0.09, "least_direct_gap_slope_with_log_volume_eV": -0.41, "hydrostatic_bulk_modulus_GPa": 15.0}, "ground_state": {"method": "r²SCAN+rVV10", "program": "dft", "energy_above_hull_meV_per_atom": 26, "band_gap_eV": 4.14, "magnetic_order": "none"}, "notes_on_the_results": {"notes": ["With 2% less and more volume (steps of 0.02 in ln V), and the shape and atoms relaxed, the pressure changes by +0.32 and −0.28 GPa, which is a bulk modulus of 15.0 GPa. Each 1% of volume changes a by 0.53%, b by 0.13% and c by 0.34%.", "The r²SCAN+rVV10 gap changes by −2 meV when squeezed and by +2 meV when stretched, so dE/d ln V is 0.09 eV and dE/dP is −6.3 meV per GPa.", "The least direct gap changes by +9 meV when squeezed and by −7 meV when stretched, so its dE/d ln V is −0.41 eV and its dE/dP is 27.1 meV per GPa.", "A slope of under 1 eV in the volume is within the method's error, so even its sign is unsure.", "The remaining notes are on the crystal's structure and ground state.", "The crystal's relaxation moved far from the starting structure."]}, "run_times": {"this_property": ["r²SCAN+rVV10 relaxation in a fixed cell, 6 runs (32 atoms, 84 k-points): from 13 s (1 step) to 45 s (5 steps) on 16 vCPUs (AMD EPYC), summing to 2.8 min.", "r²SCAN+rVV10 single point with band energies, 3 runs (32 atoms, bands at 46 k-points): from 12 s (20 k-points) to 14 s (16 k-points) on 16 vCPUs (AMD EPYC), summing to 39 s.", "Together these used 55 vCPU-minutes."]}}